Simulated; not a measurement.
{"formula": "ZnGa4Al4", "space_group": "I4/mmm", "property": "relaxed structure and formation energy", "method": {"name": "r²SCAN", "program": "dft", "known_error": "On alloys and other crystals with few anions or none in our tests, it missed measured formation enthalpies by 0.05 eV per atom and volumes by 1.5% on average. Its competing phases and elements may have used any of our builds. Put on one zero, their energies agreed within 0.13 meV per atom in nine of ten, but about one magnetic run in fifty ended in another state."}, "notes": ["A learned potential took the relaxation's first steps, and DFT finished it. No distortion of lower symmetry was looked for, except any that an order of spins or orbitals brings, so the crystal may be unstable against one.", "The hull is built from a list of measured and predicted phases of these elements, in the same method. Most of those were relaxed by a learned potential and then loosely by DFT, which in a few left the potential's cell as it was.", "The states at the Fermi level are averaged over about 0.1 eV.", "The formation energy is relative to hcp Zn, α-Ga and fcc Al.", "Our list of phases has no other structure of this formula, so none was compared."], "values": {"formation_energy_eV_per_atom": 0.096, "energy_above_hull_meV_per_atom": 96, "cohesive_energy_eV_per_atom": 2.93, "band_gap_eV": 0.0, "states_at_fermi_level_per_eV_per_atom": 0.36, "unenhanced_sommerfeld_coefficient_mJ_per_K2_per_mol_of_atoms": 0.86, "density_g_per_cm3": 5.11, "volume_Å3_per_atom": 16.34, "magnetic_order": "none", "dimensions_of_bonding": 3, "is_polar": false, "nearest_neighbours_Å": {"Zn–Ga": 2.82, "Al–Al": 2.83}, "neighbours": {"Zn": "8 Ga at 2.82 Å and 4 Al at 2.88 Å [cuboctahedron]", "Ga": "2 Zn at 2.82 Å, 6 Al (4 at 2.84 and 2 at 2.89 Å) and 4 Ga (2 at 2.85 and 2 at 2.86 Å) [cuboctahedron]", "Al": "5 Al (4 at 2.83 and 1 at 2.87 Å), 6 Ga (4 at 2.84 and 2 at 2.89 Å) and 1 Zn at 2.88 Å [cuboctahedron]"}, "shortest_distances_of_other_pairs_Å": {"Zn–Zn": 3.94}, "lowest_mixture_of_other_formulas": [{"formula": "Al", "share_of_atoms": 0.444}, {"formula": "Ga", "share_of_atoms": 0.444}, {"formula": "Zn", "share_of_atoms": 0.111}], "energy_above_that_mixture_meV_per_atom": 96}, "structure": {"cell": {"a": 8.637, "c": 3.942}, "sites": [["Zn", "2a", 0, 0, 0], ["Ga", "8h", 0.3348, 0.3348, 0], ["Al", "8i", 0.334, 0, 0]], "relaxed_in": "r²SCAN", "before_relaxation": {"source": "a calculated one from the Alexandria database", "space_group": "I4/mmm", "cell": {"a": 8.623, "c": 4.147}, "sites": [["Zn", "2a", 0, 0, 0], ["Ga", "8h", 0.3349, 0.3349, 0], ["Al", "8i", 0.3343, 0, 0]]}}, "notes_on_the_results": {"notes": ["No moments survive from a start with parallel spins."]}, "run_times": {"relaxation_and_ground_state": ["The learned potential PET-MAD, first guess at the structure, which DFT may not use (9 atoms): 12 s on 4 vCPUs (AMD EPYC).", "r²SCAN single point, 4 runs (9 atoms): from 7 s (192 k-points, light settings) to 12 s (192 k-points, spin-polarised, light settings) on 4 vCPUs (AMD EPYC), summing to 39 s.", "r²SCAN relaxation, 2 runs (9 atoms): 7 s (320 k-points, 5 steps) and 12 s (648 k-points, 7 steps) on 16 vCPUs (AMD EPYC).", "r²SCAN single point with band energies (9 atoms, 320 k-points, bands at 150 k-points): 8 s on 16 vCPUs (AMD EPYC).", "Together these used 11 vCPU-minutes."]}}